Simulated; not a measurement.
{"formula": "Nb6NiAs2", "space_group": "P-62m", "property": "orbital make-up of the electronic states", "method": {"name": "r²SCAN, with Löwdin's projections of the states", "program": "our DFT code", "known_error": "In our tests on 61 crystals, our DFT code and VASP agreed within 0.05 eV on a centre and 1 point on a share nine times in ten, but another choice of orbitals often changes a share by 10 to 60% of itself, and typically moves a centre by 0.1 eV, or by 0.3 for an early metal's d and 0.7 for a metal's p."}, "notes": ["Our DFT code projects the states on free atoms' orbitals, made orthogonal by Löwdin's method, and our own script averages over energy, so counts and shares are approximate.", "A shell's centre is the mean energy of the middle 80% of its filled states, over all its element's atoms, and its marks are the means around their 10% and 90% points. Its count includes its share of the bonds, so a formally empty shell has one too.", "Energies are from the Fermi level, and states are counted down to −12 eV, or −17 for Nb 4d, As 4s and As 4p. A shell may have gaps between its marks, so its centre is a mean and needn't be a level. Weight in a distant band can pull a mark far out, and the centre too.", "Densities of states are of both spins, and are converged to about 5%, except beside narrow peaks and in dips. Those at the Fermi level are averaged over about 0.1 eV, so beside a steep edge they take in its tail.", "The rest of the states lies in shells that aren't named, such as most elements' outer s, or in no orbital, as between the atoms. Most metals' empty p shells aren't projected on, so their neighbours' counts and shares take in part of that weight."], "structure": {"cell": {"a": 7.01, "c": 3.511}, "sites": [["Nb", "3f", 0.4112, 0, 0], ["Nb", "3g", 0.7516, 0, 0.5], ["Ni", "1a", 0, 0, 0], ["As", "2d", "1/3", "2/3", 0.5]], "relaxed_in": "r²SCAN", "starting_structure": "a calculated one from the Alexandria database"}, "values": {"filled_shells": {"Nb 4d": {"electrons_per_atom": 4.3, "centre_eV": -2.56, "lower_mark_eV": -5.4, "upper_mark_eV": -0.6}, "Ni 3d": {"electrons_per_atom": 8.7, "centre_eV": -3.1, "lower_mark_eV": -3.9, "upper_mark_eV": -1.2}, "As 4s": {"electrons_per_atom": 1.4, "centre_eV": -12.58, "lower_mark_eV": -13.1, "upper_mark_eV": -10.0}, "As 4p": {"electrons_per_atom": 3.6, "centre_eV": -4.85, "lower_mark_eV": -6.3, "upper_mark_eV": -2.4}}, "states_at_the_fermi_level_per_eV_per_atom": 0.81, "mean_states_per_eV_per_atom_in_ranges_from_the_fermi_level": {"−1.5 to 0 eV": 0.7, "−0.3 to 0 eV": 0.83, "0 to 0.3 eV": 0.85, "0 to 1.5 eV": 0.79}, "shares_at_the_fermi_level_percent": {"Nb 4d": 81, "Ni 3d": 10, "As 4p": 3, "the rest": 5}, "states_at_the_fermi_level_per_eV_per_atom_of_its_element": {"Nb 4d": 0.99, "Ni 3d": 0.73, "As 4s": 0.014, "As 4p": 0.12}}, "ground_state": {"method": "r²SCAN", "program": "our DFT code", "energy_above_hull_meV_per_atom": 64, "magnetic_order": "none"}, "notes_on_the_results": {"notes": ["Within 1.5 eV of the Fermi level the density of states, per eV and atom and averaged over about 0.1 eV, is highest (1.16) at +0.65 eV. It stays above half of that from −0.38 to +0.97 eV. Within 1.5 eV of the Fermi level it is lowest (0.42) at −0.55 eV."]}, "run_times": {"this_property": ["Our DFT code, r²SCAN single point with density of states (9 atoms, 360 k-points, 2,299-point k-mesh for the density of states): 16 s on 16 vCPUs (AMD EPYC)."]}}